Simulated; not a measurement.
{"formula": "Zr2SbP", "space_group": "P6_3/mmc", "property": "phonon-limited electrical resistivity", "method": {"name": "Harmonic phonons and their coupling to the electrons by linear response in r²SCAN, without spin–orbit coupling, and then the Boltzmann equation, whose result our own script scales to the converged plasma energy", "program": "dft", "known_error": "In our tests it gave 0.35 to 1.6 times the measured resistivities of 37 compounds, and typically 0.85 times."}, "notes": ["The mesh of phonons stands for a supercell 12 Å wide. The electrons' smearing of 0.4 eV, with which the phonons were calculated, can hide a weak charge-density wave. For the sums over the Fermi surface, the phonons and their coupling were interpolated onto a much denser mesh.", "The resistivity that is given without an axis is the inverse of the conductivity's mean over directions, the mean free path is a mean too, and the plasma energy a root mean square.", "In our tests on 20 superconductors, λ in r²SCAN was typically 1.5 times the value inferred from experiment."], "values": {"resistivity_300K_microohm_cm": 30, "resistivity_by_axis_300K_microohm_cm": {"a": 29, "c": 32}, "resistivity_rise_300K_percent_per_K": 0.38, "resistivity_77K_microohm_cm": 4.0, "resistivity_of_8nm_wire_along_best_of_three_axes_300K_microohm_cm": 66, "current_weighted_mean_free_path_300K_nm": 14, "drude_lifetime_300K_fs": 26, "electronic_thermal_conductivity_by_wiedemann_franz_300K_W_per_m_K": 24, "plasma_energy_eV": 2.5, "plasma_energy_by_axis_eV": {"a": 2.6, "c": 2.3}, "root_mean_square_fermi_speed_1e6_m_per_s": 0.44, "states_of_both_spins_at_fermi_level_per_eV_per_atom": 0.26, "electron_phonon_coupling_lambda": 0.15, "transport_electron_phonon_coupling": 0.17, "phonon_energy_below_which_half_of_the_transport_coupling_lies_meV": 21, "phonon_energy_below_which_half_of_the_resistivity_at_77K_lies_meV": 18}, "structure": {"cell": {"a": 3.843, "c": 13.328}, "sites": [["Zr", "4f", "1/3", "2/3", 0.6029], ["Sb", "2c", "1/3", "2/3", 0.25], ["P", "2a", 0, 0, 0]], "relaxed_in": "r²SCAN", "starting_structure": "a calculated one from the Materials Project"}, "ground_state": {"method": "r²SCAN", "program": "dft", "energy_above_hull_meV_per_atom": 0, "magnetic_order": "none"}, "notes_on_the_results": {"notes": ["In μΩ cm, the resistivity is 1207 times the transport coupling, λ_tr, over the square of the plasma energy in eV, times 0.93 for how fully 300 K excites the phonons, and times 0.97 for the rest: the current favours the states that scatter least, and the bands change within kT of the Fermi level. The rise with temperature and the value at 77 K are by Ziman's formula, which at 77 K lay 10 to 80% above the full Boltzmann equation in our tests.", "The wire is a square one along a, the best of three directions at right angles, whose walls scatter every electron diffusely. Wires in other directions may differ: in our two tests on cubic metals, they gave up to 7% more in NiAl, and about twice as much in ReO₃.", "The mean free path isn't scaled to the converged plasma energy, and its convergence with the mesh for the Fermi surface wasn't checked. With an eighth of the points on the mesh for the Fermi surface, the resistivity comes out 9% higher, and changes by up to 11% along single directions, and the wire's differs by 6%. The density of states on the mesh for the Fermi surface is 3% below the converged one, so λ is probably about as much too low. The figure that is given for the states at the Fermi level is the converged one, and not the mesh's. The phonons' own mesh wasn't refined. The phonons were calculated directly at none of the wavevectors that would double the primitive cell, so an instability there could be missed."]}, "run_times": {"this_property": ["r²SCAN single point, 2 runs (8 atoms): 6 s (72 k-points) and 12 s (676 k-points) on 4 vCPUs (AMD EPYC).", "r²SCAN relaxation (8 atoms, 300 k-points, 3 steps): 11 s on 4 vCPUs (AMD EPYC).", "r²SCAN DFPT electron–phonon coupling with its ground state, Boltzmann resistivity and Eliashberg equations (8 atoms, 243 k-points, 9-point q-mesh, 4,608-point fine k- and q-mesh): 28 min on 16 vCPUs (AMD EPYC).", "Together these used 7.4 vCPU-hours."]}}